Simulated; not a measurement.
{"formula": "C5H7O2Tl", "space_group": "Iba2", "property": "relaxed structure and formation energy", "method": {"name": "r²SCAN+rVV10", "program": "our DFT code", "known_error": "On molecular and organic crystals with hydrogen in our tests, none with a Hubbard U, it put 14 formation energies 0.1 eV per atom below their measured enthalpies, and made volumes 5% too small, on average. Its competing phases and elements may have used any of our builds. Put on one zero, their energies agreed within 0.13 meV per atom in nine of ten, but about one magnetic run in fifty ended in another state."}, "notes": ["The values with spin–orbit coupling rest on a further run, with no atom moved. All the others leave it out. In our tests on six compounds, our DFT code and VASP differed by 0.01 eV per atom on average in the coupling's effect on the formation energy.", "The hull is built from a list of measured and predicted phases of these elements, in the same method. Most of those were relaxed by a learned potential and then loosely by DFT, which in a few left the potential's cell as it was.", "Without spin–orbit coupling, which lowers free atoms of Tl, Pb, Bi and Po, the cohesive energy is too high.", "The formation energy leaves out zero-point energy, which matters with so much hydrogen.", "An organic compound can lie far above the hull and still keep, since its bonds change only over high barriers.", "The groups are judged by their atoms' distances, and leave out bonds to metals.", "A label such as H1 counts that element's sites, in the structure's order.", "The formation energy is relative to hcp Tl, H₂ molecules, graphite and O₂ molecules.", "Our list of phases has no other structure of this formula, so none was compared.", "The gap in r²SCAN+rVV10 is typically 20 to 30% too narrow, by our tests."], "structure": {"cell": {"a": 10.941, "b": 20.308, "c": 5.34}, "sites": [["Tl", "8c", 0.1159, 0.2393, 0], ["H", "8c", 0.0086, 0.4276, 0.4585], ["H", "8c", 0.0136, 0.1075, 0.6442], ["H", "8c", 0.0859, 0.0334, 0.5462], ["H", "8c", 0.1126, 0.3941, 0.2443], ["H", "8c", 0.1496, 0.4684, 0.4063], ["H", "8c", 0.1347, 0.0754, 0.822], ["H", "8c", 0.2238, 0.0439, 0.2373], ["C", "8c", 0.1009, 0.0816, 0.6306], ["C", "8c", 0.1059, 0.4203, 0.4219], ["C", "8c", 0.1595, 0.3777, 0.625], ["C", "8c", 0.1912, 0.123, 0.4869], ["C", "8c", 0.2504, 0.4058, 0.7798], ["O", "8c", 0.1188, 0.3198, 0.6413], ["O", "8c", 0.2088, 0.1809, 0.5683]], "relaxed_in": "r²SCAN+rVV10", "before_relaxation": {"source": "a measured one from the Crystallography Open Database", "space_group": "Iba2", "cell": {"a": 11.326, "b": 20.62, "c": 5.384}, "sites": [["Tl", "8c", 0.1218, 0.2405, 0], ["H", "8c", 0.0175, 0.4185, 0.4588], ["H", "8c", 0.0312, 0.1101, 0.6506], ["H", "8c", 0.0817, 0.0467, 0.5302], ["H", "8c", 0.1203, 0.4051, 0.2708], ["H", "8c", 0.1281, 0.4642, 0.4533], ["H", "8c", 0.132, 0.0714, 0.7843], ["H", "8c", 0.2283, 0.0522, 0.2411], ["C", "8c", 0.101, 0.0845, 0.6257], ["C", "8c", 0.1014, 0.4203, 0.4347], ["C", "8c", 0.1629, 0.377, 0.6287], ["C", "8c", 0.1911, 0.1236, 0.4907], ["C", "8c", 0.2499, 0.4055, 0.7807], ["O", "8c", 0.1257, 0.3185, 0.6417], ["O", "8c", 0.2085, 0.1816, 0.5626]]}}, "values": {"formation_energy_eV_per_atom": -0.36, "energy_above_hull_meV_per_atom": 131, "cohesive_energy_eV_per_atom": 4.56, "band_gap_eV": 3.12, "gap_is_direct": false, "least_direct_gap_eV": 3.13, "density_g_per_cm3": 3.4, "volume_Å3_per_atom": 9.89, "magnetic_order": "none", "formation_energy_with_spin_orbit_eV_per_atom": -0.349, "band_gap_with_spin_orbit_eV": 3.1, "least_direct_gap_with_spin_orbit_eV": 3.11, "covalent_groups_of_non_metals_per_formula_unit": {"C5H7O2": 1}, "dimensions_of_bonding": 1, "is_polar": true, "nearest_neighbours_Å": {"H–C": 1.08, "C–O": 1.26, "Tl–O": 2.52}, "neighbours": {"Tl": "3 O (1 at 2.52, 1 at 2.54 and 1 at 2.78 Å) [TlO₃, with angles of 69, 72 and 97°; 2 more O at 3.14 to 3.23 Å]", "H1, H2, H3, H4, H5, H6 and H7": "1 C at 1.08 to 1.09 Å", "C1 and C2": "3 H at 1.09 Å and 1 C at 1.51 Å", "C3 and C4": "1 O at 1.26 to 1.27 Å and 2 C at 1.41 to 1.51 Å", "C5": "1 H at 1.08 Å and 2 C at 1.41 Å (C–C–C 128°)", "O1": "1 C at 1.26 Å and 1 Tl at 2.52 Å (C–O–Tl 132°)", "O2": "1 C at 1.27 Å and 2 Tl at 2.54 and 2.78 Å"}, "shortest_distances_of_other_pairs_Å": {"Tl–Tl": 3.68}, "lowest_mixture_of_other_formulas": [{"formula": "H2O", "space_group": "R-3", "share_of_atoms": 0.4, "formation_energy_eV_per_atom": -1.067, "structure_is_from": "the Materials Project"}, {"formula": "C", "share_of_atoms": 0.283}, {"formula": "CH4", "space_group": "I-43m", "share_of_atoms": 0.25, "formation_energy_eV_per_atom": -0.258, "structure_is_from": "the Materials Project"}, {"formula": "Tl", "share_of_atoms": 0.067}], "energy_above_that_mixture_meV_per_atom": 131}, "measured": ["The calculation began from the structure of COD 4060235 (doi:10.1021/om034167n).", "Measured: volume 10.48 Å³/atom (223 K, diffraction)."], "notes_on_the_results": {"notes": ["DFT reaches this structure both by itself and after a learned potential has taken the relaxation's first steps. No distortion of lower symmetry was looked for, except any that an order of spins or orbitals brings, so the crystal may be unstable against one.", "Its volume ends 6% smaller than in the measured structure from which it began. The calculation leaves out thermal and zero-point expansion.", "Through its 3 O, Tl shares corners with 2 Tl (Tl–O–Tl 97°). That count leaves out C.", "The strongest bonds, judged by their lengths, form chains, and the shortest contact between those is H–H at 2.13 Å. Between atoms other than H it is Tl–O at 3.14 Å.", "No moments survive from a start with parallel spins.", "The band gap is indirect, from a point near k = (0, 0, 0.5) to Γ. The least direct gap lies at the zone-boundary point k = (0, 1, 0). Here k is in the reciprocal axes of the conventional cell."]}, "run_times": {"relaxation_and_ground_state": ["The learned potential PET-MAD, first guess at the structure, which DFT may not use (60 atoms): 26 s on 4 vCPUs (Intel Xeon).", "Our DFT code, r²SCAN+rVV10 single point, 3 runs (60 atoms): from 10 s (15 k-points) to 23 s (24 k-points, spin-polarised) on 16 vCPUs (AMD EPYC), summing to 56 s.", "Our DFT code, r²SCAN+rVV10 relaxation, 4 runs (60 atoms): from 27 s (15 k-points, 9 steps) to 55 s (24 k-points, 14 steps) on 16 vCPUs (AMD EPYC), summing to 2.4 min.", "Our DFT code, r²SCAN+rVV10 single point with band energies, 3 runs (60 atoms, 24 k-points): from 18 s (bands at 11 k-points) to 23 s (bands at 36 k-points) on 16 vCPUs (AMD EPYC), summing to 63 s.", "Our DFT code, r²SCAN+rVV10+SOC single point with band energies (60 atoms, 15 k-points, bands at 11 k-points): 37 s on 16 vCPUs (AMD EPYC).", "Together these used 82 vCPU-minutes."]}}